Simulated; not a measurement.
{"formula": "Na2CrPN4", "space_group": "I-4", "property": "magnetic ground state among collinear orders", "method": {"name": "r²SCAN", "program": "dft", "known_error": "On metals of V to Ni other than oxides and halides in our tests, it told rightly whether a magnet has a net moment or is an antiferromagnet in 82 of 96, made strong magnets' net moments 14% too large on average, and gave moments to 13 of 22 that have no magnetic order. Its competing phases and elements may have used any of our builds. Put on one zero, their energies agreed within 0.13 meV per atom in nine of ten, but about one magnetic run in fifty ended in another state."}, "notes": ["The moments are spins alone, and a site's is that within a sphere whose radius is about 0.4 of its atom's shortest bond.", "The polarisation is averaged over about 0.1 eV.", "r²SCAN can give a metal moments that are too large, or that the real one lacks, and can choose the wrong order."], "caution": "Some of these results are doubtful; see the notes after them.", "values": {"magnetic_order": "ferromagnetic", "kind_of_order_is_decided_in_this_method": true, "net_moment_μB_per_formula_unit": 1.0, "magnetisation_T": 0.12, "site_moments_μB": {"Cr": 0.89, "N": -0.03}, "spin_polarisation_at_fermi_level_percent": 100, "whole_band_gap_of_the_insulating_spin_eV": 2.31, "list_of_orders": [{"order": "parallel spins", "energy_meV_per_magnetic_atom": 0}, {"order": "spins opposed in half of the Cr–Cr pairs at 5.03 Å and 1/4 at 5.23 Å", "energy_meV_per_magnetic_atom": 7.9}, {"order": "spins opposed in none of the Cr–Cr pairs at 5.03 Å and all at 5.23 Å", "energy_meV_per_magnetic_atom": 9.5}, {"order": "spins opposed in half of the Cr–Cr pairs at 5.03 Å and half at 5.23 Å", "energy_meV_per_magnetic_atom": 10.7}, {"order": "spins opposed in all of the Cr–Cr pairs at 5.03 Å and half at 5.23 Å", "energy_meV_per_magnetic_atom": 15.5}]}, "structure": {"cell": {"a": 5.034, "c": 7.66}, "sites": [["Na", "2a", 0, 0, 0], ["Na", "2c", 0, 0.5, 0.25], ["Cr", "2b", 0, 0, 0.5], ["P", "2d", 0, 0.5, 0.75], ["N", "8g", 0.1302, 0.2609, 0.6315]], "relaxed_in": "r²SCAN", "starting_structure": "a calculated one from the Alexandria database"}, "ground_state": {"method": "r²SCAN", "program": "dft", "energy_above_hull_meV_per_atom": 79}, "notes_on_the_results": {"notes": ["By their coarse meshes of k-points, the list's energies can be several meV off.", "This is the lowest state found from ten collinear starts. The list's distances and energies, per Cr, are from rougher runs with fewer k-points, on the structure relaxed from parallel spins. With the full k-points, and relaxed only where that promised a gain, the best other state of short period (spins opposed in none of the pairs at 5.03 Å and all at 5.23 Å) lies 9.5 meV per Cr higher. An order that turns over less often, as with two layers up and two down, or unevenly, as with one spin in four, lies closer to parallel spins, at +7.9 meV per Cr with the full k-points, but isn't counted as the best other state. The list leaves out the state without moments, which lies at +449.", "The Cr ions lie on a symmetry axis and, by a rough count from the net moment, may have their d level partly filled, and no run started from a Jahn–Teller distortion that alternates from ion to ion. So r²SCAN could have missed a gap that needs such a distortion, or an order of the orbitals or charges.", "It is a half-metal, with its gap in the minority spin.", "The ground state's bands, in r²SCAN, touch or overlap only slightly, and that functional can close a real gap."]}}